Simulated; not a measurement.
{"formula": "HfRhCu4", "space_group": "F-43m", "property": "Bader charges", "method": {"name": "r²SCAN, with Bader's analysis of the density", "program": "our DFT code", "known_error": "In our tests on over 100 crystals, our DFT code's and VASP's mean charges of an element differed by 0.01 e in the median, and by about 0.3 e at most, in perchlorates, where our DFT code's match a calculation with all the electrons."}, "notes": ["A Bader charge is not an oxidation state: in a salt it's usually smaller, and in an alloy it also counts how the atoms share the space.", "Our own script averages the atoms' charges, and gives any maximum of the density on a bond between two like atoms of a non-metal or metalloid to those atoms.", "Electrons between the atoms, as in an electride, count as an atom's unless the density has a maximum there.", "The values leave out spin–orbit coupling."], "structure": {"cell": {"a": 6.797}, "sites": [["Hf", "4a", 0, 0, 0], ["Rh", "4c", 0.25, 0.25, 0.25], ["Cu", "16e", 0.6245, 0.6245, 0.6245]], "relaxed_in": "r²SCAN", "starting_structure": "a calculated one from the Alexandria database"}, "values": {"mean_charges_e": {"Hf": 1.73, "Rh": -0.78, "Cu": -0.24}, "mean_basin_volumes_Å3": {"Hf": 12.9, "Rh": 18.2, "Cu": 11.8}}, "ground_state": {"method": "r²SCAN", "program": "our DFT code", "energy_above_hull_meV_per_atom": 16, "magnetic_order": "none"}, "run_times": {"this_property": ["Our DFT code, r²SCAN single point with Bader charges (6 atoms, 10×10×10 k-mesh): 15 s on 4 vCPUs (AMD EPYC)."]}}